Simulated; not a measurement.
{"material": "amorphous TaYO₄ on 4H-SiC", "family": "amorphous insulators on GaN and silicon carbide", "design": {"channel": "4H-SiC", "host": "Y", "guest": "Ta", "share": 0.5, "nitrogen": 0}, "what": "one periodic stack of amorphous TaYO₄ and 4H-SiC(0001), with two interfaces", "formula": "Ta15Y15C120H24O72Si120", "method": "Quenched from the melt with the learned potential PET-MAD, and partly relaxed in r²SCAN with the channel's inner planes held. The barriers use this stack's line-up, HSE06 edges for the channel, and dielectric-dependent PBE0 edges for the vibrating glass. The channel is two mirrored halves, whose backs are capped with hydrogen and face each other across a gap.", "check_against_measurements": {"summary": "Barriers for holes were compared with 18 photoemission values from three groups, mostly of simple oxides on GaN. A change of insulator within one group's values was 0.63 eV off, against 1.03 eV for predicting no change, but among the metal oxides alone it was hardly better than predicting no change. Barriers for electrons failed the same check (1.6 eV off, no better than no change), and oxynitrides, the interface's own dipole and the other properties are unchecked.", "properties": {"barrier for holes": {"bar": "missed, with an error in a change of 0.63 eV, where 0.5 was allowed and predicting no change gives 1.03", "least_change_taken_as_resolved": "0.65 eV"}}, "failed": {"barrier for electrons": "an error in a change of 1.63 eV, against a bar of 0.50 and 1.60 for predicting no change"}}, "known_limit": "Against 12 measured cases on GaN and SiC, ten of this method's conduction edges were within about 0.8 eV, as often high as low. MgO's was about 3 eV too low, and that of an oxide of Al and Ti 1.5 eV too high. So a change in the barrier for electrons between insulators was no better than predicting none.", "caveats": ["By our own rule, a cell is partly crystallised if its cations' strongest Bragg peak is over half a perfect crystal's. Glassy ones have 0.15 to 0.4 of it, and some lie between.", "The hybrid's gaps of these glasses can miss those of real films by about 2 eV either way. Silica's is 9.9 eV against a measured 8.9 (Afanas'ev and Stesmans, 2000), and MgO's barriers on GaN are 2.3 eV for holes and 0.1 for electrons, against a measured 1.2 and 2.8 (Supardan and colleagues, 2019)."], "quench_ps": 13.8, "partly_crystallised": false, "strongest_bragg_peak_of_the_cations": 0.279, "barriers_ev": {"electrons": 0.395, "holes": 2.395}, "r2scan_gap_at_one_k_point_ev": 2.569, "largest_force_left_ev_angstrom": 0.05, "structure_from_learned_potential": {"lattice_angstrom": [[9.228, 5.328, 0.0], [-9.228, 5.328, 0.0], [0.0, 0.0, 44.214]], "sites_fractional": [["Si", 0.9992, 0.5028, 0.6192], ["Si", 0.1663, 0.8431, 0.6211], ["Si", 0.001, 0.0042, 0.6184], ["Si", 0.1661, 0.3369, 0.6199], ["Si", 0.3336, 0.6694, 0.6212], ["Si", 0.3335, 0.1707, 0.6201], ["Si", 0.4974, 0.5001, 0.6209], ["Si", 0.6668, 0.8334, 0.6201], ["Si", 0.5069, 0.0004, 0.6208], ["Si", 0.6709, 0.3384, 0.6191], ["Si", 0.8382, 0.6723, 0.6189], ["Si", 0.8379, 0.1724, 0.6203], ["C", 0.1665, 0.6726, 0.607], ["C", 0.3378, 0.0039, 0.6072], ["C", 0.1682, 0.1703, 0.6052], ["C", 0.3342, 0.5032, 0.606], ["C", 0.5012, 0.8338, 0.6059], ["C", 0.5015, 0.3361, 0.6062], ["C", 0.6665, 0.6664, 0.6063], ["C", 0.8327, 0.0023, 0.6058], ["C", 0.6691, 0.1699, 0.6059], ["C", 0.8347, 0.5038, 0.605], ["C", 0.002, 0.8382, 0.6048], ["C", 0.0012, 0.338, 0.6053], ["Si", 0.1667, 0.6679, 0.5636], ["Si", 0.3341, 0.0004, 0.5636], ["Si", 0.1671, 0.1674, 0.5628], ["Si", 0.3337, 0.5008, 0.5633], ["Si", 0.5001, 0.8333, 0.5632], ["Si", 0.5, 0.3338, 0.5631], ["Si", 0.6661, 0.6664, 0.5632], ["Si", 0.8329, 0.0003, 0.563], ["Si", 0.6669, 0.167, 0.5631], ["Si", 0.8335, 0.5004, 0.5625], ["Si", 0.0006, 0.834, 0.5625], ["Si", 0.0002, 0.3341, 0.5629], ["C", 0.1667, 0.5, 0.5488], ["C", 0.3333, 0.8333, 0.5488], ["C", 0.1667, 1.0, 0.5488], ["C", 0.3333, 0.3333, 0.5488], ["C", 0.5, 0.6667, 0.5488], ["C", 0.5, 0.1667, 0.5488], ["C", 0.6667, 0.5, 0.5488], ["C", 0.8333, 0.8333, 0.5488], ["C", 0.6667, 1.0, 0.5488], ["C", 0.8333, 0.3333, 0.5488], ["C", 0.0, 0.6667, 0.5488], ["C", 0.0, 0.1667, 0.5488], ["Si", 0.1667, 0.5, 0.5059], ["Si", 0.3333, 0.8333, 0.5059], ["Si", 0.1667, 1.0, 0.5059], ["Si", 0.3333, 0.3333, 0.5059], ["Si", 0.5, 0.6667, 0.5059], ["Si", 0.5, 0.1667, 0.5059], ["Si", 0.6667, 0.5, 0.5059], ["Si", 0.8333, 0.8333, 0.5059], ["Si", 0.6667, 1.0, 0.5059], ["Si", 0.8333, 0.3333, 0.5059], ["Si", 0.0, 0.6667, 0.5059], ["Si", 0.0, 0.1667, 0.5059], ["C", 0.1667, 0.6667, 0.4917], ["C", 0.3333, 0.0, 0.4917], ["C", 0.1667, 0.1667, 0.4917], ["C", 0.3333, 0.5, 0.4917], ["C", 0.5, 0.8333, 0.4917], ["C", 0.5, 0.3333, 0.4917], ["C", 0.6667, 0.6667, 0.4917], ["C", 0.8333, 0.0, 0.4917], ["C", 0.6667, 0.1667, 0.4917], ["C", 0.8333, 0.5, 0.4917], ["C", 0.0, 0.8333, 0.4917], ["C", 0.0, 0.3333, 0.4917], ["Si", 0.1667, 0.6667, 0.449], ["Si", 0.3333, 0.0, 0.449], ["Si", 0.1667, 0.1667, 0.449], ["Si", 0.3333, 0.5, 0.449], ["Si", 0.5, 0.8333, 0.449], ["Si", 0.5, 0.3333, 0.449], ["Si", 0.6667, 0.6667, 0.449], ["Si", 0.8333, 0.0, 0.449], ["Si", 0.6667, 0.1667, 0.449], ["Si", 0.8333, 0.5, 0.449], ["Si", 0.0, 0.8333, 0.449], ["Si", 0.0, 0.3333, 0.449], ["C", 1.0, 0.5, 0.4349], ["C", 0.1667, 0.8333, 0.4349], ["C", 0.0, 0.0, 0.4349], ["C", 0.1667, 0.3333, 0.4349], ["C", 0.3333, 0.6667, 0.4349], ["C", 0.3333, 0.1667, 0.4349], ["C", 0.5, 0.5, 0.4349], ["C", 0.6667, 0.8333, 0.4349], ["C", 0.5, 1.0, 0.4349], ["C", 0.6667, 0.3333, 0.4349], ["C", 0.8333, 0.6667, 0.4349], ["C", 0.8333, 0.1667, 0.4349], ["Si", 1.0, 0.5, 0.392], ["Si", 0.1667, 0.8333, 0.392], ["Si", 0.0, 0.0, 0.392], ["Si", 0.1667, 0.3333, 0.392], ["Si", 0.3333, 0.6667, 0.392], ["Si", 0.3333, 0.1667, 0.392], ["Si", 0.5, 0.5, 0.392], ["Si", 0.6667, 0.8333, 0.392], ["Si", 0.5, 1.0, 0.392], ["Si", 0.6667, 0.3333, 0.392], ["Si", 0.8333, 0.6667, 0.392], ["Si", 0.8333, 0.1667, 0.392], ["C", 0.1667, 0.6667, 0.3778], ["C", 0.3333, 0.0, 0.3778], ["C", 0.1667, 0.1667, 0.3778], ["C", 0.3333, 0.5, 0.3778], ["C", 0.5, 0.8333, 0.3778], ["C", 0.5, 0.3333, 0.3778], ["C", 0.6667, 0.6667, 0.3778], ["C", 0.8333, 0.0, 0.3778], ["C", 0.6667, 0.1667, 0.3778], ["C", 0.8333, 0.5, 0.3778], ["C", 0.0, 0.8333, 0.3778], ["C", 0.0, 0.3333, 0.3778], ["H", 0.1667, 0.6667, 0.3536], ["H", 0.3333, 0.0, 0.3536], ["H", 0.1667, 0.1667, 0.3536], ["H", 0.3333, 0.5, 0.3536], ["H", 0.5, 0.8333, 0.3536], ["H", 0.5, 0.3333, 0.3536], ["H", 0.6667, 0.6667, 0.3536], ["H", 0.8333, 0.0, 0.3536], ["H", 0.6667, 0.1667, 0.3536], ["H", 0.8333, 0.5, 0.3536], ["H", 0.0, 0.8333, 0.3536], ["H", 0.0, 0.3333, 0.3536], ["Si", 0.0043, 0.5006, 0.9982], ["Si", 0.1717, 0.834, 0.9997], ["Si", 0.0005, 0.9959, 0.9998], ["Si", 0.1692, 0.3357, 0.9998], ["Si", 0.336, 0.6682, 0.9989], ["Si", 0.3422, 0.172, 0.0003], ["Si", 0.5047, 0.4999, 0.0008], ["Si", 0.6678, 0.8358, 0.9998], ["Si", 0.5025, 0.0004, 0.999], ["Si", 0.6735, 0.337, 0.0013], ["Si", 0.8373, 0.6695, 0.9995], ["Si", 0.8383, 0.1697, 0.9999], ["C", 0.1704, 0.6674, 0.0137], ["C", 0.3372, 0.0028, 0.0136], ["C", 0.1697, 0.1664, 0.0128], ["C", 0.3377, 0.5023, 0.0134], ["C", 0.5007, 0.8341, 0.0141], ["C", 0.5053, 0.3358, 0.0152], ["C", 0.6694, 0.6684, 0.0138], ["C", 0.8366, 0.0005, 0.014], ["C", 0.6687, 0.1672, 0.0138], ["C", 0.8388, 0.5036, 0.0137], ["C", 0.0042, 0.8333, 0.0141], ["C", 0.0038, 0.3353, 0.0144], ["Si", 0.1673, 0.6666, 0.0565], ["Si", 0.334, 0.0004, 0.0567], ["Si", 0.1667, 0.1663, 0.0565], ["Si", 0.3339, 0.5009, 0.0566], ["Si", 0.4997, 0.8334, 0.0567], ["Si", 0.5008, 0.3337, 0.0575], ["Si", 0.6671, 0.667, 0.0568], ["Si", 0.834, 0.0001, 0.0567], ["Si", 0.6668, 0.1664, 0.0567], ["Si", 0.8347, 0.5009, 0.0566], ["Si", 0.0007, 0.8331, 0.0568], ["Si", 0.0006, 0.3339, 0.0567], ["C", 0.1667, 0.5, 0.0711], ["C", 0.3333, 0.8333, 0.0711], ["C", 0.1667, 1.0, 0.0711], ["C", 0.3333, 0.3333, 0.0711], ["C", 0.5, 0.6667, 0.0711], ["C", 0.5, 0.1667, 0.0711], ["C", 0.6667, 0.5, 0.0711], ["C", 0.8333, 0.8333, 0.0711], ["C", 0.6667, 1.0, 0.0711], ["C", 0.8333, 0.3333, 0.0711], ["C", 0.0, 0.6667, 0.0711], ["C", 0.0, 0.1667, 0.0711], ["Si", 0.1667, 0.5, 0.1139], ["Si", 0.3333, 0.8333, 0.1139], ["Si", 0.1667, 1.0, 0.1139], ["Si", 0.3333, 0.3333, 0.1139], ["Si", 0.5, 0.6667, 0.1139], ["Si", 0.5, 0.1667, 0.1139], ["Si", 0.6667, 0.5, 0.1139], ["Si", 0.8333, 0.8333, 0.1139], ["Si", 0.6667, 1.0, 0.1139], ["Si", 0.8333, 0.3333, 0.1139], ["Si", 0.0, 0.6667, 0.1139], ["Si", 0.0, 0.1667, 0.1139], ["C", 0.1667, 0.6667, 0.1282], ["C", 0.3333, 0.0, 0.1282], ["C", 0.1667, 0.1667, 0.1282], ["C", 0.3333, 0.5, 0.1282], ["C", 0.5, 0.8333, 0.1282], ["C", 0.5, 0.3333, 0.1282], ["C", 0.6667, 0.6667, 0.1282], ["C", 0.8333, 0.0, 0.1282], ["C", 0.6667, 0.1667, 0.1282], ["C", 0.8333, 0.5, 0.1282], ["C", 0.0, 0.8333, 0.1282], ["C", 0.0, 0.3333, 0.1282], ["Si", 0.1667, 0.6667, 0.1709], ["Si", 0.3333, 0.0, 0.1709], ["Si", 0.1667, 0.1667, 0.1709], ["Si", 0.3333, 0.5, 0.1709], ["Si", 0.5, 0.8333, 0.1709], ["Si", 0.5, 0.3333, 0.1709], ["Si", 0.6667, 0.6667, 0.1709], ["Si", 0.8333, 0.0, 0.1709], ["Si", 0.6667, 0.1667, 0.1709], ["Si", 0.8333, 0.5, 0.1709], ["Si", 0.0, 0.8333, 0.1709], ["Si", 0.0, 0.3333, 0.1709], ["C", 1.0, 0.5, 0.185], ["C", 0.1667, 0.8333, 0.185], ["C", 0.0, 0.0, 0.185], ["C", 0.1667, 0.3333, 0.185], ["C", 0.3333, 0.6667, 0.185], ["C", 0.3333, 0.1667, 0.185], ["C", 0.5, 0.5, 0.185], ["C", 0.6667, 0.8333, 0.185], ["C", 0.5, 1.0, 0.185], ["C", 0.6667, 0.3333, 0.185], ["C", 0.8333, 0.6667, 0.185], ["C", 0.8333, 0.1667, 0.185], ["Si", 1.0, 0.5, 0.2278], ["Si", 0.1667, 0.8333, 0.2278], ["Si", 0.0, 0.0, 0.2278], ["Si", 0.1667, 0.3333, 0.2278], ["Si", 0.3333, 0.6667, 0.2278], ["Si", 0.3333, 0.1667, 0.2278], ["Si", 0.5, 0.5, 0.2278], ["Si", 0.6667, 0.8333, 0.2278], ["Si", 0.5, 1.0, 0.2278], ["Si", 0.6667, 0.3333, 0.2278], ["Si", 0.8333, 0.6667, 0.2278], ["Si", 0.8333, 0.1667, 0.2278], ["C", 0.1667, 0.6667, 0.2421], ["C", 0.3333, 0.0, 0.2421], ["C", 0.1667, 0.1667, 0.2421], ["C", 0.3333, 0.5, 0.2421], ["C", 0.5, 0.8333, 0.2421], ["C", 0.5, 0.3333, 0.2421], ["C", 0.6667, 0.6667, 0.2421], ["C", 0.8333, 0.0, 0.2421], ["C", 0.6667, 0.1667, 0.2421], ["C", 0.8333, 0.5, 0.2421], ["C", 0.0, 0.8333, 0.2421], ["C", 0.0, 0.3333, 0.2421], ["H", 0.1667, 0.6667, 0.2663], ["H", 0.3333, 0.0, 0.2663], ["H", 0.1667, 0.1667, 0.2663], ["H", 0.3333, 0.5, 0.2663], ["H", 0.5, 0.8333, 0.2663], ["H", 0.5, 0.3333, 0.2663], ["H", 0.6667, 0.6667, 0.2663], ["H", 0.8333, 0.0, 0.2663], ["H", 0.6667, 0.1667, 0.2663], ["H", 0.8333, 0.5, 0.2663], ["H", 0.0, 0.8333, 0.2663], ["H", 0.0, 0.3333, 0.2663], ["Y", 0.7255, 0.0093, 0.6888], ["O", 0.4507, 0.2798, 0.7194], ["O", 0.9867, 0.5044, 0.6571], ["O", 0.1571, 0.8591, 0.6586], ["O", 0.6598, 0.8376, 0.9632], ["O", 0.7646, 0.5052, 0.7935], ["O", 0.4931, 0.4939, 0.6588], ["Y", 0.1372, 0.2231, 0.7609], ["O", 0.3644, 0.1965, 0.9627], ["O", 0.8443, 0.1793, 0.6569], ["O", 0.1898, 0.6793, 0.9073], ["O", 0.6024, 0.2104, 0.9119], ["Y", 0.1107, 0.4422, 0.9264], ["O", 0.3597, 0.9741, 0.7772], ["Ta", 0.129, 0.4418, 0.8369], ["O", 0.2394, 0.4176, 0.73], ["Ta", 0.0473, 0.6515, 0.8739], ["O", 0.1357, 0.8253, 0.854], ["O", 0.8797, 0.9168, 0.8357], ["O", 0.0521, 0.4556, 0.8751], ["Ta", 0.9165, 0.8191, 0.928], ["O", 0.188, 0.8367, 0.9626], ["O", 0.3241, 0.5113, 0.8472], ["Y", 0.1652, 0.1649, 0.9339], ["O", 0.4945, 0.8461, 0.9133], ["O", 0.7575, 0.8199, 0.9124], ["Y", 0.8018, 0.2079, 0.7888], ["O", 0.049, 0.9782, 0.9036], ["O", 0.2969, 0.6995, 0.7262], ["Y", 0.8973, 0.6351, 0.7532], ["O", 0.8355, 0.1697, 0.9637], ["Y", 0.6844, 0.6518, 0.684], ["O", 0.0908, 0.644, 0.7695], ["Y", 0.1783, 0.8145, 0.8055], ["O", 0.2306, 0.4671, 0.7907], ["O", 0.7651, 0.5161, 0.7103], ["Y", 0.4976, 0.1575, 0.6842], ["O", 0.8441, 0.8703, 0.7056], ["Ta", 0.6207, 0.9618, 0.8465], ["O", 0.1353, 0.1043, 0.7143], ["Y", 0.1714, 0.6896, 0.6852], ["O", 0.9191, 0.0615, 0.7723], ["O", 0.1108, 0.6025, 0.8277], ["O", 0.5551, 0.5039, 0.8381], ["Ta", 0.4542, 0.1213, 0.8845], ["O", 0.6219, 0.2305, 0.7665], ["O", 0.7557, 0.0534, 0.877], ["O", 0.0002, 0.9806, 0.962], ["O", 0.338, 0.6719, 0.9606], ["O", 0.5447, 0.7693, 0.8482], ["Ta", 0.1608, 0.5192, 0.7543], ["O", 0.0131, 0.2141, 0.9108], ["O", 0.9468, 0.6872, 0.9052], ["Y", 0.2962, 0.3282, 0.6894], ["O", 0.1766, 0.339, 0.9631], ["O", 0.3693, 0.236, 0.9054], ["O", 0.3899, 0.7503, 0.7836], ["O", 0.607, 0.925, 0.7338], ["Ta", 0.5353, 0.3456, 0.9366], ["Ta", 0.8515, 0.8902, 0.795], ["Ta", 0.6957, 0.4287, 0.8313], ["O", 0.3231, 0.2172, 0.7782], ["O", 0.22, 0.2468, 0.8589], ["O", 0.8497, 0.6816, 0.6558], ["O", 0.9882, 0.255, 0.8255], ["O", 0.6716, 0.3495, 0.964], ["O", 0.5275, 0.0022, 0.658], ["Ta", 0.4364, 0.1657, 0.7548], ["O", 0.0097, 0.4993, 0.7155], ["Ta", 0.8393, 0.4082, 0.6905], ["Ta", 0.398, 0.3965, 0.8712], ["O", 0.8532, 0.5447, 0.8555], ["O", 0.1646, 0.3362, 0.6561], ["Y", 0.9875, 0.097, 0.8685], ["O", 0.3363, 0.4716, 0.905], ["O", 0.5117, 0.4892, 0.9629], ["O", 0.6668, 0.8265, 0.6575], ["O", 0.3126, 0.9693, 0.9083], ["Ta", 0.3288, 0.8328, 0.9339], ["Ta", 0.0339, 0.9295, 0.6925], ["O", 0.4934, 0.987, 0.9617], ["O", 0.714, 0.2638, 0.8283], ["Y", 0.7152, 0.0268, 0.9293], ["O", 0.6833, 0.3469, 0.657], ["O", 0.4006, 0.0096, 0.7229], ["O", 0.0507, 0.7864, 0.7144], ["O", 0.7271, 0.2229, 0.7057], ["O", 0.337, 0.1792, 0.6574], ["O", 0.8412, 0.6873, 0.9627], ["O", 0.6835, 0.7262, 0.7818], ["O", 0.4665, 0.9999, 0.8538], ["Y", 0.4782, 0.6262, 0.8085], ["Y", 0.5279, 0.6597, 0.9283], ["O", 0.6909, 0.9876, 0.8068], ["O", 0.4953, 0.274, 0.8563], ["O", 0.5884, 0.4875, 0.9066], ["O", 0.9932, 0.3409, 0.7606], ["O", 0.0105, 0.498, 0.9621], ["Ta", 0.4261, 0.866, 0.7488], ["O", 0.9915, 0.8342, 0.7843], ["O", 0.3265, 0.6733, 0.6575], ["O", 0.0053, 0.0038, 0.6553]]}, "structure_after_r2scan": {"lattice_angstrom": [[9.228, 5.328, 0.0], [-9.228, 5.328, 0.0], [0.0, 0.0, 44.214]], "sites_fractional": [["Si", 0.9963, 0.5008, 0.619], ["Si", 0.1638, 0.8399, 0.621], ["Si", 0.9985, 0.0027, 0.6186], ["Si", 0.1633, 0.335, 0.6199], ["Si", 0.3308, 0.6676, 0.6213], ["Si", 0.3305, 0.1681, 0.6198], ["Si", 0.4935, 0.4972, 0.6207], ["Si", 0.6634, 0.8305, 0.6201], ["Si", 0.5043, 0.9982, 0.6204], ["Si", 0.6662, 0.3353, 0.6188], ["Si", 0.8364, 0.6717, 0.6191], ["Si", 0.8346, 0.1728, 0.6209], ["C", 0.1639, 0.6704, 0.6069], ["C", 0.3352, 0.0015, 0.6072], ["C", 0.1654, 0.1685, 0.6053], ["C", 0.3313, 0.5015, 0.6061], ["C", 0.4985, 0.8317, 0.6058], ["C", 0.4982, 0.3339, 0.606], ["C", 0.6642, 0.6644, 0.6064], ["C", 0.8303, 0.0018, 0.6066], ["C", 0.6666, 0.1683, 0.6057], ["C", 0.8317, 0.5023, 0.6053], ["C", 0.0001, 0.8372, 0.6048], ["C", 0.9987, 0.3361, 0.6054], ["Si", 0.1662, 0.6675, 0.5635], ["Si", 0.3337, 0.9999, 0.5635], ["Si", 0.1666, 0.1671, 0.5628], ["Si", 0.3332, 0.5005, 0.5633], ["Si", 0.4996, 0.8328, 0.5631], ["Si", 0.4995, 0.3334, 0.563], ["Si", 0.6657, 0.6658, 0.5632], ["Si", 0.8325, 0.0005, 0.5633], ["Si", 0.6667, 0.1667, 0.563], ["Si", 0.833, 0.5003, 0.5626], ["Si", 0.0003, 0.8339, 0.5626], ["Si", 0.9997, 0.3336, 0.5629], ["C", 0.1667, 0.5, 0.5488], ["C", 0.3333, 0.8333, 0.5488], ["C", 0.1667, 1.0, 0.5488], ["C", 0.3333, 0.3333, 0.5488], ["C", 0.5, 0.6667, 0.5488], ["C", 0.5, 0.1667, 0.5488], ["C", 0.6667, 0.5, 0.5488], ["C", 0.8333, 0.8333, 0.5488], ["C", 0.6667, 1.0, 0.5488], ["C", 0.8333, 0.3333, 0.5488], ["C", 0.0, 0.6667, 0.5488], ["C", 0.0, 0.1667, 0.5488], ["Si", 0.1667, 0.5, 0.5059], ["Si", 0.3333, 0.8333, 0.5059], ["Si", 0.1667, 1.0, 0.5059], ["Si", 0.3333, 0.3333, 0.5059], ["Si", 0.5, 0.6667, 0.5059], ["Si", 0.5, 0.1667, 0.5059], ["Si", 0.6667, 0.5, 0.5059], ["Si", 0.8333, 0.8333, 0.5059], ["Si", 0.6667, 1.0, 0.5059], ["Si", 0.8333, 0.3333, 0.5059], ["Si", 0.0, 0.6667, 0.5059], ["Si", 0.0, 0.1667, 0.5059], ["C", 0.1667, 0.6667, 0.4917], ["C", 0.3333, 0.0, 0.4917], ["C", 0.1667, 0.1667, 0.4917], ["C", 0.3333, 0.5, 0.4917], ["C", 0.5, 0.8333, 0.4917], ["C", 0.5, 0.3333, 0.4917], ["C", 0.6667, 0.6667, 0.4917], ["C", 0.8333, 0.0, 0.4917], ["C", 0.6667, 0.1667, 0.4917], ["C", 0.8333, 0.5, 0.4917], ["C", 0.0, 0.8333, 0.4917], ["C", 0.0, 0.3333, 0.4917], ["Si", 0.1667, 0.6667, 0.449], ["Si", 0.3333, 0.0, 0.449], ["Si", 0.1667, 0.1667, 0.449], ["Si", 0.3333, 0.5, 0.449], ["Si", 0.5, 0.8333, 0.449], ["Si", 0.5, 0.3333, 0.449], ["Si", 0.6667, 0.6667, 0.449], ["Si", 0.8333, 0.0, 0.449], ["Si", 0.6667, 0.1667, 0.449], ["Si", 0.8333, 0.5, 0.449], ["Si", 0.0, 0.8333, 0.449], ["Si", 0.0, 0.3333, 0.449], ["C", 1.0, 0.5, 0.4349], ["C", 0.1667, 0.8333, 0.4349], ["C", 0.0, 0.0, 0.4349], ["C", 0.1667, 0.3333, 0.4349], ["C", 0.3333, 0.6667, 0.4349], ["C", 0.3333, 0.1667, 0.4349], ["C", 0.5, 0.5, 0.4349], ["C", 0.6667, 0.8333, 0.4349], ["C", 0.5, 1.0, 0.4349], ["C", 0.6667, 0.3333, 0.4349], ["C", 0.8333, 0.6667, 0.4349], ["C", 0.8333, 0.1667, 0.4349], ["Si", 1.0, 0.5, 0.392], ["Si", 0.1667, 0.8333, 0.392], ["Si", 0.0, 0.0, 0.392], ["Si", 0.1667, 0.3333, 0.392], ["Si", 0.3333, 0.6667, 0.392], ["Si", 0.3333, 0.1667, 0.392], ["Si", 0.5, 0.5, 0.392], ["Si", 0.6667, 0.8333, 0.392], ["Si", 0.5, 1.0, 0.392], ["Si", 0.6667, 0.3333, 0.392], ["Si", 0.8333, 0.6667, 0.392], ["Si", 0.8333, 0.1667, 0.392], ["C", 0.1667, 0.6667, 0.3778], ["C", 0.3333, 0.0, 0.3778], ["C", 0.1667, 0.1667, 0.3778], ["C", 0.3333, 0.5, 0.3778], ["C", 0.5, 0.8333, 0.3778], ["C", 0.5, 0.3333, 0.3778], ["C", 0.6667, 0.6667, 0.3778], ["C", 0.8333, 0.0, 0.3778], ["C", 0.6667, 0.1667, 0.3778], ["C", 0.8333, 0.5, 0.3778], ["C", 0.0, 0.8333, 0.3778], ["C", 0.0, 0.3333, 0.3778], ["H", 0.1667, 0.6667, 0.3536], ["H", 0.3333, 0.0, 0.3536], ["H", 0.1667, 0.1667, 0.3536], ["H", 0.3333, 0.5, 0.3536], ["H", 0.5, 0.8333, 0.3536], ["H", 0.5, 0.3333, 0.3536], ["H", 0.6667, 0.6667, 0.3536], ["H", 0.8333, 0.0, 0.3536], ["H", 0.6667, 0.1667, 0.3536], ["H", 0.8333, 0.5, 0.3536], ["H", 0.0, 0.8333, 0.3536], ["H", 0.0, 0.3333, 0.3536], ["Si", 0.0017, 0.4972, 0.9983], ["Si", 0.1684, 0.83, 0.0], ["Si", 0.9977, 0.9924, 0.9998], ["Si", 0.1658, 0.3313, 0.9996], ["Si", 0.3333, 0.6643, 0.9992], ["Si", 0.3386, 0.1686, 0.0007], ["Si", 0.5019, 0.4966, 0.0011], ["Si", 0.6649, 0.8323, 0.9996], ["Si", 0.4988, 0.996, 0.999], ["Si", 0.671, 0.3334, 0.0013], ["Si", 0.8343, 0.6657, 0.0002], ["Si", 0.836, 0.1666, 0.9996], ["C", 0.168, 0.6643, 0.0138], ["C", 0.3343, 0.9996, 0.0135], ["C", 0.1668, 0.1633, 0.013], ["C", 0.3347, 0.4984, 0.0133], ["C", 0.4985, 0.8309, 0.0141], ["C", 0.5031, 0.3327, 0.0152], ["C", 0.6668, 0.6656, 0.0138], ["C", 0.834, 0.9975, 0.0137], ["C", 0.6663, 0.1638, 0.0135], ["C", 0.8362, 0.5001, 0.0138], ["C", 0.0019, 0.8303, 0.0142], ["C", 0.0013, 0.3321, 0.0143], ["Si", 0.1669, 0.666, 0.0565], ["Si", 0.3336, 0.9998, 0.0567], ["Si", 0.1661, 0.1657, 0.0565], ["Si", 0.3334, 0.5002, 0.0566], ["Si", 0.4994, 0.8328, 0.0567], ["Si", 0.5006, 0.3332, 0.0575], ["Si", 0.6665, 0.6665, 0.0568], ["Si", 0.8335, 0.9996, 0.0565], ["Si", 0.6663, 0.1657, 0.0566], ["Si", 0.8343, 0.5002, 0.0567], ["Si", 0.0004, 0.8327, 0.0569], ["Si", 0.0002, 0.3332, 0.0566], ["C", 0.1667, 0.5, 0.0711], ["C", 0.3333, 0.8333, 0.0711], ["C", 0.1667, 1.0, 0.0711], ["C", 0.3333, 0.3333, 0.0711], ["C", 0.5, 0.6667, 0.0711], ["C", 0.5, 0.1667, 0.0711], ["C", 0.6667, 0.5, 0.0711], ["C", 0.8333, 0.8333, 0.0711], ["C", 0.6667, 1.0, 0.0711], ["C", 0.8333, 0.3333, 0.0711], ["C", 0.0, 0.6667, 0.0711], ["C", 0.0, 0.1667, 0.0711], ["Si", 0.1667, 0.5, 0.1139], ["Si", 0.3333, 0.8333, 0.1139], ["Si", 0.1667, 1.0, 0.1139], ["Si", 0.3333, 0.3333, 0.1139], ["Si", 0.5, 0.6667, 0.1139], ["Si", 0.5, 0.1667, 0.1139], ["Si", 0.6667, 0.5, 0.1139], ["Si", 0.8333, 0.8333, 0.1139], ["Si", 0.6667, 1.0, 0.1139], ["Si", 0.8333, 0.3333, 0.1139], ["Si", 0.0, 0.6667, 0.1139], ["Si", 0.0, 0.1667, 0.1139], ["C", 0.1667, 0.6667, 0.1282], ["C", 0.3333, 0.0, 0.1282], ["C", 0.1667, 0.1667, 0.1282], ["C", 0.3333, 0.5, 0.1282], ["C", 0.5, 0.8333, 0.1282], ["C", 0.5, 0.3333, 0.1282], ["C", 0.6667, 0.6667, 0.1282], ["C", 0.8333, 0.0, 0.1282], ["C", 0.6667, 0.1667, 0.1282], ["C", 0.8333, 0.5, 0.1282], ["C", 0.0, 0.8333, 0.1282], ["C", 0.0, 0.3333, 0.1282], ["Si", 0.1667, 0.6667, 0.1709], ["Si", 0.3333, 0.0, 0.1709], ["Si", 0.1667, 0.1667, 0.1709], ["Si", 0.3333, 0.5, 0.1709], ["Si", 0.5, 0.8333, 0.1709], ["Si", 0.5, 0.3333, 0.1709], ["Si", 0.6667, 0.6667, 0.1709], ["Si", 0.8333, 0.0, 0.1709], ["Si", 0.6667, 0.1667, 0.1709], ["Si", 0.8333, 0.5, 0.1709], ["Si", 0.0, 0.8333, 0.1709], ["Si", 0.0, 0.3333, 0.1709], ["C", 1.0, 0.5, 0.185], ["C", 0.1667, 0.8333, 0.185], ["C", 0.0, 0.0, 0.185], ["C", 0.1667, 0.3333, 0.185], ["C", 0.3333, 0.6667, 0.185], ["C", 0.3333, 0.1667, 0.185], ["C", 0.5, 0.5, 0.185], ["C", 0.6667, 0.8333, 0.185], ["C", 0.5, 1.0, 0.185], ["C", 0.6667, 0.3333, 0.185], ["C", 0.8333, 0.6667, 0.185], ["C", 0.8333, 0.1667, 0.185], ["Si", 1.0, 0.5, 0.2278], ["Si", 0.1667, 0.8333, 0.2278], ["Si", 0.0, 0.0, 0.2278], ["Si", 0.1667, 0.3333, 0.2278], ["Si", 0.3333, 0.6667, 0.2278], ["Si", 0.3333, 0.1667, 0.2278], ["Si", 0.5, 0.5, 0.2278], ["Si", 0.6667, 0.8333, 0.2278], ["Si", 0.5, 1.0, 0.2278], ["Si", 0.6667, 0.3333, 0.2278], ["Si", 0.8333, 0.6667, 0.2278], ["Si", 0.8333, 0.1667, 0.2278], ["C", 0.1667, 0.6667, 0.2421], ["C", 0.3333, 0.0, 0.2421], ["C", 0.1667, 0.1667, 0.2421], ["C", 0.3333, 0.5, 0.2421], ["C", 0.5, 0.8333, 0.2421], ["C", 0.5, 0.3333, 0.2421], ["C", 0.6667, 0.6667, 0.2421], ["C", 0.8333, 0.0, 0.2421], ["C", 0.6667, 0.1667, 0.2421], ["C", 0.8333, 0.5, 0.2421], ["C", 0.0, 0.8333, 0.2421], ["C", 0.0, 0.3333, 0.2421], ["H", 0.1667, 0.6667, 0.2663], ["H", 0.3333, 0.0, 0.2663], ["H", 0.1667, 0.1667, 0.2663], ["H", 0.3333, 0.5, 0.2663], ["H", 0.5, 0.8333, 0.2663], ["H", 0.5, 0.3333, 0.2663], ["H", 0.6667, 0.6667, 0.2663], ["H", 0.8333, 0.0, 0.2663], ["H", 0.6667, 0.1667, 0.2663], ["H", 0.8333, 0.5, 0.2663], ["H", 0.0, 0.8333, 0.2663], ["H", 0.0, 0.3333, 0.2663], ["Y", 0.7112, 0.9978, 0.6883], ["O", 0.4355, 0.262, 0.7202], ["O", 0.981, 0.4998, 0.6567], ["O", 0.1535, 0.8516, 0.6588], ["O", 0.6554, 0.8321, 0.9628], ["O", 0.7477, 0.4876, 0.7919], ["O", 0.486, 0.4872, 0.6586], ["Y", 0.1077, 0.1872, 0.7585], ["O", 0.3591, 0.192, 0.963], ["O", 0.8365, 0.1862, 0.658], ["O", 0.1823, 0.6684, 0.9071], ["O", 0.6009, 0.1897, 0.9123], ["Y", 0.0977, 0.4283, 0.9266], ["O", 0.3185, 0.9421, 0.7743], ["Ta", 0.1048, 0.4238, 0.8365], ["O", 0.2156, 0.3893, 0.7304], ["Ta", 0.0352, 0.6401, 0.8739], ["O", 0.1273, 0.8159, 0.8546], ["O", 0.8647, 0.8902, 0.836], ["O", 0.033, 0.443, 0.8752], ["Ta", 0.9091, 0.8074, 0.9286], ["O", 0.1813, 0.8284, 0.9628], ["O", 0.2927, 0.4717, 0.8466], ["Y", 0.1602, 0.1562, 0.9332], ["O", 0.4857, 0.8346, 0.9127], ["O", 0.7504, 0.8025, 0.9121], ["Y", 0.7769, 0.178, 0.7902], ["O", 0.0431, 0.9655, 0.9042], ["O", 0.2793, 0.6742, 0.7278], ["Y", 0.8805, 0.6148, 0.7517], ["O", 0.8348, 0.1665, 0.9633], ["Y", 0.6763, 0.6405, 0.6838], ["O", 0.0697, 0.6192, 0.7694], ["Y", 0.1497, 0.7956, 0.8053], ["O", 0.2048, 0.4606, 0.7907], ["O", 0.757, 0.498, 0.7081], ["Y", 0.4859, 0.1458, 0.6845], ["O", 0.8338, 0.8538, 0.7058], ["Ta", 0.6028, 0.9262, 0.85], ["O", 0.1232, 0.0826, 0.7138], ["Y", 0.1626, 0.6766, 0.6854], ["O", 0.8904, 0.0335, 0.7723], ["O", 0.0943, 0.5914, 0.8283], ["O", 0.5332, 0.4806, 0.8365], ["Ta", 0.4523, 0.1087, 0.8852], ["O", 0.5885, 0.1912, 0.7696], ["O", 0.7457, 0.026, 0.8784], ["O", 0.9966, 0.9751, 0.9621], ["O", 0.3338, 0.6651, 0.9608], ["O", 0.5191, 0.7318, 0.8512], ["Ta", 0.1271, 0.4864, 0.7527], ["O", 0.0113, 0.2051, 0.9092], ["O", 0.9372, 0.6728, 0.906], ["Y", 0.2857, 0.3153, 0.6889], ["O", 0.1697, 0.33, 0.9628], ["O", 0.3715, 0.2261, 0.9064], ["O", 0.399, 0.7578, 0.7858], ["O", 0.5881, 0.9046, 0.7319], ["Ta", 0.5306, 0.341, 0.9377], ["Ta", 0.8238, 0.8639, 0.7956], ["Ta", 0.6862, 0.4187, 0.8306], ["O", 0.2916, 0.1866, 0.7777], ["O", 0.2176, 0.2113, 0.8606], ["O", 0.8493, 0.6854, 0.6562], ["O", 0.9755, 0.2323, 0.8263], ["O", 0.6695, 0.343, 0.9638], ["O", 0.5243, 0.9979, 0.6576], ["Ta", 0.4096, 0.1388, 0.7548], ["O", 0.9972, 0.4757, 0.7147], ["Ta", 0.8281, 0.3853, 0.6886], ["Ta", 0.3864, 0.3744, 0.8711], ["O", 0.8416, 0.5437, 0.8543], ["O", 0.158, 0.3322, 0.6563], ["Y", 0.9779, 0.0735, 0.8687], ["O", 0.3291, 0.4544, 0.9046], ["O", 0.5068, 0.4838, 0.9629], ["O", 0.6609, 0.8191, 0.6573], ["O", 0.3075, 0.9598, 0.9092], ["Ta", 0.3187, 0.8198, 0.9341], ["Ta", 0.0207, 0.9091, 0.6912], ["O", 0.4874, 0.9786, 0.9616], ["O", 0.7177, 0.2623, 0.8288], ["Y", 0.7009, 0.0218, 0.9304], ["O", 0.6725, 0.3378, 0.6566], ["O", 0.3858, 0.9908, 0.7219], ["O", 0.0379, 0.7669, 0.7138], ["O", 0.7099, 0.2061, 0.7064], ["O", 0.3317, 0.1738, 0.6571], ["O", 0.8353, 0.679, 0.9633], ["O", 0.6557, 0.701, 0.7829], ["O", 0.4627, 0.9841, 0.855], ["Y", 0.4503, 0.6022, 0.8088], ["Y", 0.5222, 0.6509, 0.9273], ["O", 0.6776, 0.9623, 0.8107], ["O", 0.5002, 0.266, 0.8577], ["O", 0.586, 0.4784, 0.907], ["O", 0.9637, 0.3066, 0.7603], ["O", 0.0069, 0.4934, 0.9622], ["Ta", 0.4089, 0.845, 0.7488], ["O", 0.964, 0.8102, 0.783], ["O", 0.3217, 0.6702, 0.6577], ["O", 0.9999, 0.0006, 0.6557]]}, "definitions": "The barrier for holes is the channel's valence edge less the insulator's, and that for electrons is the insulator's conduction edge less the channel's. By our own rule, the glass's valence edge passes over one filled level for every 20 anions, which in oxides usually puts it 0.2 to 0.7 eV under the highest, and with nitrogen can put it further. Its conduction edge passes over up to as many empty levels that are spread over fewer than ten atoms.", "run_times": ["r²SCAN and HSE06 on the channel's crystal (8 atoms): 8 s on 16 vCPUs (Intel Xeon).", "melt, quench and vibrations of the glass with PET-MAD, 6 runs (96 atoms): 1,339 to 1,531 s each on 4 vCPUs (AMD EPYC).", "r²SCAN relaxation of the glass in the DFT code, 6 runs (96 atoms): 94 to 526 s each on 16 vCPUs (AMD EPYC, Intel Xeon).", "levels of the glass in the DFT code, once with HSE06 and twice with dielectric-dependent PBE0, 6 runs (96 atoms): 187 to 313 s each on 16 vCPUs (AMD EPYC, Intel Xeon).", "melt and quench of the insulator on the channel with PET-MAD, 10 runs (270 atoms): 645 to 1,367 s each on 16 vCPUs (AMD EPYC, Intel Xeon).", "r²SCAN relaxation of the stack in the DFT code, 10 runs (366 atoms): 173 to 616 s each on 16 vCPUs (AMD EPYC, Intel Xeon)."]}